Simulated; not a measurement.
{"film": "amorphous In–Zn oxide (In:Zn = 1:2)", "defect": "one H in an oxygen vacancy", "method": "Plane-wave PAW DFT in VASP 6.6.1, with the potentials In_d, Ga_d_GW, Zn, O and H, at 450 eV, in a periodic amorphous cell of about 72 metal atoms, made self-consistent at the one k-point (¼, ¼, ¼). Each run begins with a rough one in PBEsol, which in a charged cell gives a BRMIX warning, as it starts from neutral atoms. Every run is a single point at a structure that r²SCAN relaxed in our DFT code, in a cell that a learned potential had quenched. A defect's structure is a minimum from a search about one site. It needn't be the lowest there, nor its charge the stable one. The cell has one defect for about 100 O, and a uniform background cancels any charge. Its O are matched to the perfect film's by the least movement, which also names any vacant site, and a distance from the defect is from the nearest of that site and its H. r²SCAN and LAK are meta-GGAs, and HSE06 is a screened hybrid. A shift is a core electron's binding energy, as XPS sees it, less its element's mean in the perfect cell. An initial-state shift has no hole, and is that of the depth of r²SCAN's 1s level, for the metals too. A shift with the hole comes from the cost in total energy of taking an electron from one atom's O 1s, In 3d, Ga 2p or Zn 2p shell and out of the cell, while the valence electrons relax, without spin, and the atoms and the other core electrons are held. That cost less the 1s level's depth is set against its mean over eight O, or two atoms of that metal, drawn at random from the perfect cell, and the difference is added to the initial-state shift. A defect's cell is aligned with the perfect one on the levels of the half of the atoms that lie furthest from the defect. The atoms described are any hydroxyl's O, the nearest metal to any H on metal and, where electrons are trapped, the nearby metal or pair of metals whose spheres gain most s electrons in r²SCAN. Beside an H, those must also match the metals that hold the electrons in our DFT code. If that leaves no O or no metal, the most changed one is added, which is that within 4 Å whose 1s level the defect moves most, up or down. In, Ga and Zn count as bonded to O within 2.65, 2.35 and 2.5 Å, and to H within 2.45, 2.2 and 2.25, and H to O within 1.3.", "film's_making": "The film is modelled by 7 cubic, periodic and stoichiometric cells of 156 atoms, with no surface and no hydrogen of their own. A learned potential cooled each from a melt, at 10 K/ps from 1,900 to 700 K, at no pressure. 1 more of this film's cells was dropped for beginning to crystallise. r²SCAN relaxed the cells to zero pressure, though a cube keeps a shear stress of about 1 GPa, and aged them: it put a vacancy (neutral, and +2) or a proton at each O, or a hydride beside each metal atom, relaxed, undid that and relaxed again, and kept any form that was over 0.04 eV lower with no O–O or metal–metal bond. A wider search can still find lower ones. A sputtered or ALD film isn't made so, and its structure may differ.", "known_errors": "An initial-state shift can have the wrong sign beside a defect: in our first 450 or so defects, r²SCAN's hole added 0.4 to 1.0 eV at a hydroxyl, and took 0.3 to 1.0 eV from a metal with trapped electrons, 0.2 ± 0.1 from a hydride's metal and 0.1 ± 0.2 from an O beside a vacancy. Beside a charged defect that was alone, with no free carriers, the shifts would be roughly 0.2 eV higher for each positive charge and lower for each negative one, which can be 100% of them, and that isn't added. The few drawn atoms leave the zero of the shifts with a hole unsure by about 0.04 eV, or 8% of a shift of 0.5 eV. In five defects' cells, a cutoff of 600 eV or four k-points moved r²SCAN's shifts by at most 0.01 eV, or 2% of their mean size. Between gases, such shifts were within about 5% of those of PySCF with all electrons, though each metal had only two or three gases. No larger cell was tried, and no second code has repeated a film.", "lab_check": "Against hydroxyls' measured O 1s shifts in eight crystalline hydroxides and oxyhydroxides, r²SCAN's were 14% (0.16 eV) off on average, mostly too small, which passes our bar of 25%. LAK's and HSE06's were 12% off. In amorphous InGaZnO₄, ZnGa₂O₄ and ZnAl₂O₄, seven separations of O 1s from a metal's line, less the same in that metal's own oxide, were 92% (0.23 eV) off in r²SCAN, which misses that bar, though the sources themselves scatter by 0.1 to 0.3 eV. The shifts of metal–metal bonds in GaSe and InSe had the right sign and were 33% too small, but are too few for a test. No shift at a vacancy or a hydride was checked.", "series": "XPS shifts: single H atoms in oxygen vacancies in amorphous In–Zn oxide (In:Zn = 1:2)", "cell": {"name": "cell 1, site 98", "atoms_with_no_defect": "In24 Zn48 O84", "side_Å": 12.46, "film's_density_g/cm³": 6.17}, "charge": "+1", "hydrogen_is": "H on metal", "metals_about_the_vacant_site_in_the_perfect_film": "In4", "atoms_within_4_Å_of_the_defect_or_described_below,_by_their_numbers_in_this_cell,_xyz_in_Å": "the vacant site: 0.31 0.00 -0.22; H 155: 0.00 0.00 0.00; In 0: -1.69 0.62 0.45; In 9: 0.82 -1.78 0.32; O 90: 2.17 -0.97 -1.21; In 13: 0.99 -0.07 -2.61; O 150: -1.18 2.31 -0.73; O 145: 2.23 -0.82 1.50; O 107: -1.19 -2.50 0.43; Zn 36: 0.93 2.75 -0.78; In 6: 1.99 1.32 1.72; O 116: 2.59 1.80 -0.28; O 117: -1.71 -0.33 2.41; O 148: -0.99 -0.28 -3.09; O 93: 0.75 2.02 -2.70; O 74: 0.66 2.90 1.47; O 140: -3.39 -0.38 -0.04; Zn 51: 3.75 0.26 -0.76; In 15: -1.42 2.21 -2.79; O 82: 0.89 -2.75 -2.81; O 87: -2.74 2.20 1.65; O 119: 1.26 0.77 3.64", "atoms": [{"line": "O 1s of atom 90", "is": "the most changed O within 4 Å", "neighbours_(and_how_many_O_each_metal_has)": "In at 2.04 Å (4 O), Zn at 2.05 Å (5 O), Zn at 2.06 Å (4 O), In at 2.20 Å (4 O)", "from_the_defect_Å": 2.32, "in_the_perfect_film": "Zn at 1.95 Å (4 O), Zn at 2.00 Å (4 O), In at 2.06 Å (6 O), In at 2.31 Å (5 O)", "moved_from_there_Å": 0.98, "initial-state_shift_in_r²SCAN_eV": 0.45, "of_which_the_change_from_the_perfect_film_eV": 0.72, "shift_with_the_hole_eV": {"r²SCAN": 0.4, "LAK": 0.38, "HSE06": 0.47}}, {"line": "In 3d of atom 0", "is": "the nearest metal to an H on metal", "neighbours": "O at 2.03, 2.12, 2.18 and 2.24 Å; H at 1.86 Å; nearest metal Zn at 2.83 Å", "from_the_defect_Å": 1.86, "in_the_perfect_film": "O at 2.04, 2.11, 2.12, 2.20 and 2.26 Å; nearest metal Zn at 2.84 Å", "moved_from_there_Å": 0.09, "initial-state_shift_in_r²SCAN_eV": 0.35, "of_which_the_change_from_the_perfect_film_eV": 0.21, "shift_with_the_hole_eV": {"r²SCAN": 0.15, "LAK": 0.15, "HSE06": 0.18}}], "other_atoms_within_4_Å": {"columns": "the atom (and its neighbours), its distance from the defect in Å, its initial-state shift in r²SCAN, and the change in that from the perfect film, in eV", "rows": ["In 9 (4 O and 1 H, was 5 O) 1.93 0.85 0.42", "In 13 (4 O, was 6 O) 2.49 0.39 0.35", "O 150 (In2Zn2) 2.70 0.35 0.22", "O 145 (In3Zn) 2.71 0.14 -0.06", "O 107 (In3Zn) 2.80 0.03 0.18", "Zn 36 (5 O) 2.87 -0.07 0.06", "In 6 (5 O, was 6 O) 2.88 0.03 -0.12", "O 116 (InZn3) 2.91 -0.07 0.07", "O 117 (In3Zn) 2.97 0.25 0.06", "O 148 (In2Zn2) 3.16 0.12 0.23", "O 93 (In2Zn2) 3.23 0.42 0.19", "O 74 (InZn3) 3.32 -0.31 0.02", "O 140 (In2Zn) 3.41 -0.64 -0.01", "Zn 51 (4 O) 3.50 -0.08 0.05", "In 15 (6 O) 3.81 0.11 0.16", "O 82 (Zn4, was In2Zn3) 3.82 0.21 -0.43", "O 87 (InZn3) 3.88 0.23 0.07", "O 119 (In3, was In3Zn) 3.93 -0.16 -0.27"]}, "initial-state_shifts_in_r²SCAN_of_the_cell's_83_O": {"mean_change_from_the_perfect_film_of_the_13_within_4_Å_eV": 0.08, "greatest_eV": {"here": 0.59, "at_the_same_sites_in_the_perfect_film": 0.64}, "number_over_+0.8_eV": {"here": 0, "at_the_same_sites_in_the_perfect_film": 0}}, "rough_addition_to_the_shifts_beside_the_defect_if_it_were_alone,_with_no_background_or_free_carriers,_as_a_point_charge_in_the_film's_calculated_static_permittivity_eV": 0.19, "mean_seconds_for_one_hole_on_16_vCPUs,_with_the_last_two_starting_from_r²SCAN's_orbitals": {"the start in PBEsol": 230, "r²SCAN": 360, "LAK": 374, "HSE06": 2059}, "run_times": ["r²SCAN ground state, with core levels and field gradients, in VASP, 2 runs (156 atoms): 498 to 585 s each on 16 vCPUs (AMD EPYC, Intel Xeon).", "single points with a core hole in r²SCAN, then LAK, then HSE06, in VASP, 2 runs (156 atoms): 3,009 to 3,041 s each on 16 vCPUs (AMD EPYC).", "LAK ground state, with core levels and field gradients, in VASP (156 atoms): 481 s on 16 vCPUs (Intel Xeon).", "HSE06 ground state, with core levels and field gradients, in VASP (156 atoms): 2,251 s on 16 vCPUs (AMD EPYC)."]}